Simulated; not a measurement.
{"formula": "K4InI5", "space_group": "I4/mmm", "property": "effective masses", "method": {"name": "r²SCAN+rVV10 without spin–orbit coupling or phonons, as the bare bands' conductivity masses, averaged over each edge's carriers at 300 K", "program": "The DFT code and BoltzTraP2 26.3.1", "known_error": "In our tests against HSE06 with spin–orbit coupling, r²SCAN's mean masses were 8% off for the electrons of 12 semiconductors and 13% off for the holes of nine, which were mostly too light."}, "notes": ["A carrier's mass is the harmonic mean over directions.", "The distance to the next band is the least at one k-point, among the states within 0.1 eV of the edge.", "Spin–orbit coupling on its heavy atoms can change the masses markedly.", "Values are capped at 50 mₑ. A heavier mass is only rough, and the interpolation's noise can make it far too light.", "Coordinates of k are in the reciprocal axes of the conventional cell.", "The remaining notes are on the crystal's structure and ground state.", "The gap of a halide in r²SCAN+rVV10 is typically 25 to 35% too narrow, by our tests."], "structure": {"cell": {"a": 4.934, "c": 34.964}, "sites": [["K", "4e", 0, 0, 0.2], ["K", "4e", 0, 0, 0.4006], ["In", "2a", 0, 0, 0], ["I", "2b", 0, 0, 0.5], ["I", "4e", 0, 0, 0.0996], ["I", "4e", 0, 0, 0.3002]], "relaxed_in": "r²SCAN+rVV10", "starting_structure": "a calculated one from the Alexandria database"}, "values": {"electron_mass_mₑ": 0.36, "electron_masses_by_direction_mₑ": {"in the ab plane": 0.24, "along c": "over 50"}, "electron_density_of_states_mass_mₑ": 1.1, "effective_density_of_conduction_states_at_300_K_per_cm3": 2.9e+19, "conduction_bottom_at": "zone-boundary point k = (0.5, 0, 0.5)", "distance_to_the_next_conduction_band_eV": 0.86, "hole_mass_mₑ": 0.41, "hole_masses_by_direction_mₑ": {"in the ab plane": 0.28, "along c": "over 50"}, "hole_density_of_states_mass_mₑ": 1.2, "effective_density_of_valence_states_at_300_K_per_cm3": 3.3e+19, "valence_top_at": "zone-boundary point k = (0.5, 0, 0.5)", "distance_to_the_next_valence_band_eV": 1.82}, "ground_state": {"method": "r²SCAN+rVV10", "program": "dft", "energy_above_hull_meV_per_atom": 14, "magnetic_order": "none"}, "notes_on_the_results": {"notes": ["Electrons, whose edge lies at the zone-boundary point k = (0.5, 0, 0.5): 0.24 mₑ in the ab plane and 15000 along c, with a harmonic mean of 0.36. Their density-of-states mass, with all bands and valleys, is 1.09 mₑ. At the edge's own wavevector, the next band lies 0.94 eV higher. Among the states within 0.1 eV of the edge, that vertical distance falls to about 0.86 eV.", "Holes, whose edge lies at the zone-boundary point k = (0.5, 0, 0.5): 0.28 mₑ in the ab plane and over 63000 along c, with a harmonic mean of 0.41. Their density-of-states mass, with all bands and valleys, is 1.20 mₑ. At the edge's own wavevector, the next band lies 1.93 eV lower. Among the states within 0.1 eV of the edge, that vertical distance falls to about 1.82 eV."]}, "run_times": {"this_property": ["r²SCAN+rVV10 single point with band energies, 2 runs (10 atoms, 25 k-points): 5 s (bands at 2 k-points) and 15 s (bands at 22 k-points) on 4 vCPUs (Intel Xeon).", "r²SCAN+rVV10 single point with band energies, 5 runs (10 atoms, 25 k-points): from 14 s (bands at 65 k-points) to 24 s (bands at 320 k-points) on 16 vCPUs, summing to 81 s.", "BoltzTraP2, band interpolation and Boltzmann transport (10 atoms, 2 bands, 363 irreducible k-points): 5 s on 4 vCPUs (Intel Xeon).", "Together these used 23 vCPU-minutes."]}}